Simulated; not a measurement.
{"material": "Cmcm ZrSi(010) on Pa-3 CoS₂(100)", "family": "joints between two conductors", "design": {"substrate": "CoS2", "film": "ZrSi", "fit": 1}, "method": "One abrupt interface between two stoichiometric slabs in vacuum, at 0 K, with the film strained to the substrate. Indices are on the axes of each space group's standard setting. Each crystal was relaxed beforehand in r²SCAN+rVV10 in VASP. The learned potential PET-MAD ranked its faces and endings, and with D3 chose the arrangement, and but for magnetic metals and some other magnets set the film's thinning and inner displacements and each slab's far face, which DFT holds as they are. r²SCAN+rVV10 in our DFT code (PAW, 480 eV, dipole correction) relaxed up to 6 Å on each side of the interface, and the same atoms of each slab alone, for up to three pairs of endings. The values are those of the pair with the highest work of separation less the cost of its two cuts, which is the potential's less what the bare slabs gain in DFT.", "check_against_measurements": {"summary": "The works were compared with published values for 30 pairs. The 6 pairs of solid elements, whose values rest on estimated surface energies, were 0.27 J/m² off (root mean square), but the 24 of a metal on a carbide, nitride or boride, mostly measured as liquid drops and then raised by 28% (the median by which the solid metals' calculated surface energies exceed their liquids' measured surface tensions), were 1.3 J/m² too high on average, and their differences hardly beat predicting none (1.15 against 1.26 J/m²). The work functions of 41 faces, nearly all of elements, were 0.31 eV off, and 0.11 eV too low on average. Works between other compounds, and the distance, are unchecked. About a fifth of the library was added after this comparison: most of its magnets, ordered alloys and semimetals, every crystal of over 24 atoms, and those with Pr, Nd or a noble gas.", "properties": {"work of separation": {"bar": "missed, with an error in a change of 1.18 J/m², against a bar of 0.45 and 1.44 for predicting no change", "least_change_taken_as_resolved": "1.45 J/m²"}, "contact potential": {"bar": "missed, with an error in a change of 0.41 eV, against a bar of 0.30 and 0.82 for predicting no change", "least_change_taken_as_resolved": "0.45 eV"}}}, "warnings": ["r²SCAN often makes a magnetic metal's moments too large, as it may CoS₂'s.", "Nothing tests how far the two crystals would react in time, or whether this interface could be grown. Other faces, endings or oxygen contents can give very different values."], "caution": "Some of these results are doubtful; see the notes after them.", "substrate": {"formula": "CoS2", "space_group": "Pa-3", "lattice_lengths_A": [5.504, 5.504, 5.504], "face": "(100)", "cells_in_the_ending": 1, "outer_planes_before_relaxing": "S₂, Co₂ at 0.6 Å, S₂ at 1.2 Å, S₂ at 2.8 Å", "on_the_relaxed_bare_face": "each element's outermost atom lies at a depth of 0.0 Å for S and 0.7 Å for Co", "bare_work_function_eV": 4.79}, "film": {"formula": "ZrSi", "space_group": "Cmcm", "lattice_lengths_A": [3.763, 9.933, 3.751], "face": "(010)", "cells_in_the_ending": 1, "outer_planes_before_relaxing": "Si, Zr at 0.7 Å, Zr at 2.7 Å", "on_the_relaxed_bare_face": "each element's outermost atom lies at a depth of 0.0 Å for Si and 0.5 Å for Zr", "note": "The lattice lengths are the unstrained crystal's, and the bare levels the strained film's.", "bare_work_function_eV": 4.55}, "fit": "2 cells of ZrSi(010) on 1 of CoS₂(100), with [10-1] along [010], in 30.3 Å² and 54 atoms; the film is strained by +3.8% and +3.4% in the plane and −1.3% along its normal", "values": {"work_of_separation_J_per_m2": 1.71, "shortest_distance_across_A": 2.47, "contact_potential_eV": -0.25}, "standard_errors": {}, "definitions": {"work_of_separation_J_per_m2": "The energy to part the interface into two relaxed slabs, with the film still strained.", "shortest_distance_across_A": "The shortest distance between an atom of the substrate and one of the film.", "contact_potential_eV": "The film's work function less the substrate's, on the bare faces that join."}, "search": ["the learned potential PET-MAD, with D3's dispersion, relaxed 32 placings, and has a work of separation of 1.76 J/m² for this one", "CoS₂ ends, before relaxing and in one cell of its face, in S₂, Co₂ at 0.6 Å, S₂ at 1.2 Å, S₂ at 2.8 Å", "ZrSi ends, before relaxing and in one cell of its face, in Si, Zr at 0.7 Å, Zr at 2.7 Å", "the potential has no spin, and was given Ni in place of Co", "in the search, magnetic CoS₂ kept its bulk's structure throughout"], "other_endings": [], "bonding": "shortest distance across 2.47 Å (Si–Co, the film's atom first); contacts within 1.17 times their covalent radii and 0.7 Å of both atoms' shortest: Si–Co 6.6 per nm² at 2.47 Å, Zr–S 6.6 per nm² at 2.56 Å", "magnetism": ["bulk CoS₂ is ferromagnetic, with 1.0 µB on Co and 1.0 µB for each formula unit, which came lowest from 6 collinear starts in VASP's r²SCAN before it was relaxed, by 59 meV for each magnetic atom; longer and non-collinear orders weren't tried, and the real crystal's may differ", "in our DFT code's spheres, which differ from VASP's, its magnetic atoms nearest the interface have 0.4 µB on Co, against 1.0 µB on Co at the bare face; inside the slab they have 1.0 µB on Co", "with spins started as in the bulk, the joined cell has 8.6 µB, and its parts 10.0"], "moments_of_the_structures_atoms_bohr_magnetons": [-0.05, -0.05, 1.11, 1.11, -0.04, -0.04, 0.01, 0.01, 0.98, 0.98, -0.02, -0.02, -0.01, -0.01, 1.01, 1.01, -0.01, -0.01, -0.01, -0.01, 1.1, 1.09, -0.0, -0.0, -0.02, -0.02, 0.42, 0.4, -0.02, -0.02, 0.0, -0.0, 0.0, 0.0, 0.0, -0.0, -0.0, -0.0, -0.0, -0.02, 0.01, -0.03, 0.0, -0.0, -0.0, 0.0, 0.0, -0.0, -0.0, -0.0, -0.0, -0.02, 0.0, -0.03], "structure": {"cell_A": [[5.504, 0.0, 0.0], [0.0, 5.504, 0.0], [0.0, 0.0, 40.32]], "symbols": "S S Co Co S S S S Co Co S S S S Co Co S S S S Co Co S S S S Co Co S S Si Zr Zr Si Si Zr Zr Si Si Zr Zr Si Si Zr Zr Si Si Zr Zr Si Si Zr Zr Si", "substrate_atoms": 30, "positions_from_the_learned_potential_A": [[3.36, 4.9, 6.61], [4.9, 2.15, 6.61], [0.0, 0.0, 7.21], [2.75, 2.75, 7.21], [2.15, 0.6, 7.82], [0.6, 3.36, 7.82], [3.36, 3.36, 9.36], [4.9, 0.6, 9.36], [0.0, 2.75, 9.97], [2.75, 0.0, 9.97], [2.15, 2.15, 10.57], [0.6, 4.9, 10.57], [3.36, 4.9, 12.11], [4.9, 2.15, 12.11], [0.0, 0.0, 12.72], [2.75, 2.75, 12.72], [2.15, 0.6, 13.32], [0.6, 3.36, 13.32], [3.36, 3.36, 14.87], [4.9, 0.6, 14.87], [0.0, 2.75, 15.47], [2.75, 0.0, 15.47], [2.15, 2.15, 16.07], [0.6, 4.9, 16.07], [3.36, 4.9, 17.62], [4.9, 2.15, 17.62], [0.0, 0.0, 18.22], [2.75, 2.75, 18.22], [2.15, 0.6, 18.83], [0.6, 3.36, 18.83], [0.01, 3.16, 33.71], [0.01, 0.4, 33.25], [0.01, 3.16, 31.04], [0.01, 0.41, 30.49], [1.39, 1.78, 28.93], [4.14, 1.78, 28.29], [1.39, 1.78, 26.2], [4.14, 1.78, 25.56], [0.01, 3.16, 24.04], [0.02, 0.41, 23.41], [0.02, 3.18, 21.31], [5.45, 0.46, 20.66], [2.76, 0.4, 33.71], [2.76, 3.16, 33.25], [2.77, 0.41, 31.04], [2.76, 3.16, 30.49], [4.14, 4.54, 28.93], [1.39, 4.54, 28.29], [4.14, 4.54, 26.2], [1.39, 4.54, 25.56], [2.77, 0.41, 24.04], [2.75, 3.16, 23.41], [2.75, 0.43, 21.31], [2.83, 3.21, 20.66]], "relaxed_positions_A": [[3.36, 4.9, 6.61], [4.9, 2.15, 6.61], [0.0, 0.0, 7.21], [2.75, 2.75, 7.21], [2.15, 0.6, 7.82], [0.6, 3.36, 7.82], [3.36, 3.36, 9.36], [4.9, 0.6, 9.36], [0.0, 2.75, 9.97], [2.75, 0.0, 9.97], [2.15, 2.15, 10.57], [0.6, 4.9, 10.57], [3.36, 4.9, 12.11], [4.9, 2.15, 12.11], [0.0, 0.0, 12.72], [2.75, 2.75, 12.72], [2.15, 0.6, 13.32], [0.6, 3.36, 13.32], [3.35, 3.34, 14.87], [4.9, 0.59, 14.87], [-0.02, 2.72, 15.49], [2.77, -0.03, 15.49], [2.14, 2.13, 16.07], [0.61, 4.88, 16.07], [3.42, 4.83, 17.64], [4.83, 2.08, 17.65], [0.04, -0.03, 18.22], [2.7, 2.72, 18.22], [2.08, 0.66, 18.84], [0.66, 3.41, 18.82], [0.0, 3.18, 33.72], [0.01, 0.42, 33.26], [0.01, 3.18, 31.05], [0.01, 0.43, 30.49], [1.38, 1.8, 28.94], [4.14, 1.8, 28.3], [1.38, 1.8, 26.2], [4.14, 1.8, 25.57], [0.0, 3.17, 24.02], [0.02, 0.41, 23.37], [0.05, 3.25, 21.31], [5.45, 0.53, 20.62], [2.76, 0.42, 33.72], [2.76, 3.18, 33.26], [2.76, 0.43, 31.05], [2.76, 3.18, 30.49], [4.14, 4.55, 28.94], [1.38, 4.56, 28.3], [4.14, 4.56, 26.2], [1.38, 4.56, 25.57], [2.76, 0.42, 24.02], [2.75, 3.16, 23.37], [2.74, 0.5, 21.31], [2.86, 3.29, 20.62]], "largest_force_eV_per_A": 0.05}, "notes_on_the_results": {"warnings": ["Of CoS₂'s 10 moments, 2 collapsed in the joined cell. No other order was tried, and the values belong to those states."]}, "run_times": ["structure search with the learned potential PET-MAD and D3 (54 atoms): 124 s on 16 vCPUs (AMD EPYC).", "r²SCAN+rVV10 relaxation of a slab in our DFT code, 3 runs (24 to 54 atoms): 32 to 407 s each on 16 vCPUs (AMD EPYC, Intel Xeon).", "r²SCAN+rVV10 single point of a slab in our DFT code, 3 runs (24 to 54 atoms): 28 to 191 s each on 16 vCPUs (AMD EPYC, Intel Xeon)."]}